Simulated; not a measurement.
{"material": "Ag₃Sn on c-BN(110)", "family": "contacts to nitride semiconductors", "design": {"semiconductor": "c-BN", "face": "(110)", "contact": "Ag3Sn"}, "name": "Ag₃Sn on c-BN(110)", "semiconductor": "c-BN", "semiconductor_face": "(110)", "contact": "Ag3Sn", "contact_structure": "relaxed from COD 9011118", "contact_space_group": "Pmmn", "spin": "none, so any magnetic order is left out", "terminating_element": null, "segregated_element": null, "method": "Periodic cells of alternating semiconductor and contact, each with two interfaces and its own orientation of the contact, which takes the strain. The learned potential PET-MAD chose each cell's endings and arrangement. Our DFT code then relaxed all but the semiconductor's middle in r²SCAN (PAW, 480 eV). A barrier joins r²SCAN's Fermi level to the bulk's HSE06 band edges through the electrostatic potential in that middle, with spin–orbit coupling in the valence edge. It and the interface energy are means of the cell's two interfaces. The interface energy is against the bulk semiconductor and the strained contact, whose strain energy is the learned potential's, at the chemical potentials given, which are in the middle of any range that is left free, and against the pure element for any added atoms. That with no reservoir has each cell at the potentials that favour it least, of those that the two crystals allow. A relaxation has settled once its forces are under 0.12 eV/Å and the next step promises under 0.03 eV, or once they are under 0.35 eV/Å and two steps have gained under 0.03 eV.", "check_against_measurements": {"summary": "This method failed its comparison with measurements on such contacts. Against published electron barriers of 13 contacts on GaN and AlN, it was 1.16 eV off (root mean square), though studies of n-type and p-type layers differ by more than that among themselves. Within one study, the difference between two contacts was 1.00 eV off, which is worse than the 0.42 eV of predicting none. AlGaN₂, BN, most compounds and interface energies are unchecked. That comparison came before the search was made to favour stoichiometric faces, and a rerun of most of its cases was still worse than predicting none. The calculated gaps of GaN and AlN are 3.15 and 5.61 eV, against a measured 3.43 (Liu et al., MRS Proceedings) and 6.02 (Physical Review B 82, 075208, 2010). So these values are this method's, and aren't known to be a real contact's.", "properties": {}}, "notes": ["every interface is clean and at 0 K; the search lets the outer 3 to 4 Å of each crystal mix, which for a reactive metal can take up most or all of the contact, as that may be only 11 Å thick", "the search is short and can miss the lowest arrangement, and the barriers have no image lowering or band bending", "the k-mesh is shifted to leave out the zone's centre, so states at a band's very edge aren't sampled; a negative barrier means that the Fermi level lies in the band, and its size is rough", "VASP supplied the band edges' small steps from the k-mesh to the true extrema, and the spin–orbit shift", "in choosing the cells, any more or less N than a stoichiometric face has was priced at whichever end of the semiconductor's range of chemical potentials favours it least"], "electron_barrier_eV": 1.83, "hole_barrier_eV": 3.95, "hse06_band_gap_eV": 5.78, "interface_energy_J_per_m2": 3.61, "interface_energy_with_no_reservoir_J_per_m2": 3.61, "values_are": "means over the cells", "cells_without_a_result": 0, "barrier_standard_error_eV": 0.19, "barrier_standard_error_is": "from the 0.27 eV by which such a contact's cells usually scatter", "chemical_potentials_against_the_elements_eV": {"B": -1.32, "N": -1.32, "Ag": -0.01, "Sn": -0.03}, "cells": [{"contact_face": "(110)", "contact_strains_percent": [-2.0, -6.2], "area_angstrom2": 36.9, "formula": "Ag22B64N64Sn8", "electron_barrier_eV": 1.74, "hole_barrier_eV": 4.05, "interface_energy_J_per_m2": 3.53, "rough_electron_barriers_at_the_semiconductors_upper_and_lower_faces_from_the_field_in_its_middle_eV": [1.68, 1.79], "k_mesh": [6, 4, 1], "largest_force_eV_per_angstrom": 0.162, "relaxation_settled": true, "thickest_mixed_layer_angstrom": 0.0, "contact_atoms": 30, "contact_atoms_over_3.6_angstrom_from_the_semiconductors": 24, "structure_from_the_learned_potential": {"lattice_angstrom": [[5.11, 0.0, 0.0], [0.0, 7.227, 0.0], [1.269, 1.006, 37.51]], "species": ["Ag", "Ag", "Ag", "Ag", "Sn", "Sn", "Ag", "Ag", "N", "N", "N", "N", "B", "B", "B", "B", "N", "N", "N", "N", "B", "B", "B", "B", "N", "N", "N", "N", "B", "B", "B", "B", "N", "N", "N", "B", "B", "B", "B", "N", "N", "B", "N", "N", "B", "B", "B", "N", "N", "N", "N", "N", "B", "B", "B", "B", "N", "N", "N", "N", "B", "B", "B", "B", "N", "N", "N", "N", "B", "B", "B", "B", "N", "N", "N", "N", "B", "B", "B", "B", "N", "N", "N", "N", "B", "B", "B", "B", "N", "N", "N", "N", "B", "B", "B", "B", "B", "B", "N", "N", "B", "B", "N", "N", "B", "N", "B", "N", "B", "N", "B", "N", "B", "B", "B", "B", "N", "N", "N", "N", "B", "B", "B", "B", "N", "N", "N", "N", "B", "B", "B", "B", "N", "N", "N", "N", "Ag", "Ag", "Sn", "Sn", "Ag", "Ag", "Ag", "Ag", "Ag", "Ag", "Sn", "Sn", "Ag", "Ag", "Ag", "Ag", "Ag", "Ag", "Sn", "Sn", "Ag", "Ag"], "cartesian_positions_angstrom": [[2.102, 2.948, -14.674], [0.476, 6.559, -14.671], [4.629, 1.914, -13.705], [3.058, 5.526, -13.701], [2.105, 0.8, -12.671], [0.473, 4.412, -12.667], [4.691, 7.072, -11.786], [2.996, 3.448, -11.788], [5.104, 6.24, -9.59], [2.56, 2.63, -9.585], [2.559, 6.232, -9.575], [-0.003, 2.607, -9.577], [1.286, 5.576, -9.355], [1.272, 1.962, -9.355], [3.824, 5.568, -9.334], [3.837, 1.956, -9.336], [1.281, 0.861, -8.34], [3.83, 0.857, -8.331], [3.837, 4.464, -8.33], [1.273, 4.473, -8.341], [2.554, 7.201, -8.319], [0.005, 3.583, -8.326], [5.11, -0.011, -8.314], [2.554, 3.602, -8.303], [2.557, 2.695, -7.02], [5.11, 6.317, -7.024], [0.004, 2.694, -7.025], [2.555, 6.306, -7.02], [1.281, 1.798, -6.993], [3.836, 1.798, -6.989], [1.276, 5.408, -6.993], [3.835, 5.407, -6.988], [1.277, 0.894, -5.748], [1.275, 4.502, -5.749], [3.83, 0.893, -5.746], [5.112, 3.599, -5.733], [5.109, -0.003, -5.729], [2.554, -0.008, -5.733], [2.555, 3.606, -5.729], [3.836, 4.499, -5.746], [-0.0, 2.708, -4.467], [1.283, 1.809, -4.452], [5.111, 6.327, -4.47], [2.557, 6.32, -4.47], [3.839, 5.416, -4.455], [1.276, 5.417, -4.455], [3.832, 1.806, -4.453], [2.559, 2.713, -4.468], [3.832, 4.517, -3.194], [3.832, 0.903, -3.194], [1.278, 4.517, -3.194], [1.278, 0.903, -3.194], [0.0, 0.0, -3.194], [0.0, 3.613, -3.194], [2.555, 0.0, -3.194], [2.555, 3.613, -3.194], [0.0, 6.323, -1.916], [0.0, 2.71, -1.916], [2.555, 6.323, -1.916], [2.555, 2.71, -1.916], [1.278, 1.807, -1.916], [1.278, 5.42, -1.916], [3.832, 1.807, -1.916], [3.832, 5.42, -1.916], [1.278, 0.903, -0.639], [1.278, 4.517, -0.639], [3.832, 0.903, -0.639], [3.832, 4.517, -0.639], [2.555, 3.613, -0.639], [2.555, 7.227, -0.639], [5.11, 3.613, -0.639], [5.11, 7.227, -0.639], [2.555, 2.71, 0.639], [2.555, 6.323, 0.639], [0.0, 2.71, 0.639], [0.0, 6.323, 0.639], [3.832, 5.42, 0.639], [3.832, 1.807, 0.639], [1.278, 5.42, 0.639], [1.278, 1.807, 0.639], [3.832, 4.517, 1.916], [3.832, 0.903, 1.916], [1.278, 4.517, 1.916], [1.278, 0.903, 1.916], [0.0, 0.0, 1.916], [0.0, 3.613, 1.916], [2.555, 0.0, 1.916], [2.555, 3.613, 1.916], [0.0, 6.323, 3.194], [0.0, 2.71, 3.194], [2.555, 6.323, 3.194], [2.555, 2.71, 3.194], [1.278, 1.807, 3.194], [1.278, 5.42, 3.194], [3.832, 1.807, 3.194], [3.832, 5.42, 3.194], [-0.004, -0.002, 4.455], [2.551, 3.606, 4.456], [3.83, 0.906, 4.466], [1.279, 4.516, 4.463], [2.557, -0.002, 4.455], [0.001, 3.613, 4.456], [3.826, 4.513, 4.468], [1.275, 0.904, 4.475], [1.276, 5.41, 5.728], [5.108, 6.31, 5.747], [3.831, 1.797, 5.728], [2.556, 2.696, 5.751], [3.832, 5.41, 5.733], [2.554, 6.31, 5.749], [1.276, 1.804, 5.737], [5.105, 2.697, 5.748], [5.107, -0.01, 6.987], [2.554, 3.604, 6.99], [2.551, -0.008, 6.989], [-0.004, 3.608, 6.989], [3.829, 0.888, 7.014], [1.277, 4.501, 7.014], [3.826, 4.506, 7.03], [1.273, 0.891, 7.03], [1.278, 1.799, 8.314], [3.83, 1.783, 8.315], [3.833, 5.413, 8.312], [1.274, 5.397, 8.314], [5.109, 2.659, 8.329], [5.108, 6.276, 8.329], [2.557, 2.664, 8.336], [2.55, 6.274, 8.333], [0.015, 3.76, 9.33], [5.102, 0.154, 9.327], [2.557, 3.761, 9.35], [2.554, 0.154, 9.337], [3.828, 0.809, 9.56], [1.286, 4.425, 9.562], [1.27, 0.817, 9.595], [3.845, 4.425, 9.591], [0.89, 1.41, 11.903], [4.259, 5.023, 11.897], [1.736, 3.954, 12.798], [3.413, 0.338, 12.796], [0.819, 6.443, 13.806], [4.327, 2.829, 13.803], [1.742, 1.768, 14.797], [3.403, 5.382, 14.797], [4.324, 0.679, 15.8], [0.813, 4.29, 15.8], [1.759, 6.834, 16.805], [3.378, 3.22, 16.806], [0.8, 2.124, 17.82], [4.336, 5.735, 17.818], [3.401, 1.05, 18.812], [1.73, 4.663, 18.812], [4.33, 3.59, 19.815], [0.796, 7.202, 19.815], [1.752, 2.497, 20.816], [3.375, 6.112, 20.816], [0.807, 5.041, 21.83], [4.317, 1.426, 21.832]]}, "structure_relaxed_in_r2scan": {"lattice_angstrom": [[5.11, 0.0, 0.0], [0.0, 7.227, 0.0], [1.286, 0.828, 37.597]], "species": ["Ag", "Ag", "Ag", "Ag", "Sn", "Sn", "Ag", "Ag", "N", "N", "N", "N", "B", "B", "B", "B", "N", "N", "N", "N", "B", "B", "B", "B", "N", "N", "N", "N", "B", "B", "B", "B", "N", "N", "N", "B", "B", "B", "B", "N", "N", "B", "N", "N", "B", "B", "B", "N", "N", "N", "N", "N", "B", "B", "B", "B", "N", "N", "N", "N", "B", "B", "B", "B", "N", "N", "N", "N", "B", "B", "B", "B", "N", "N", "N", "N", "B", "B", "B", "B", "N", "N", "N", "N", "B", "B", "B", "B", "N", "N", "N", "N", "B", "B", "B", "B", "B", "B", "N", "N", "B", "B", "N", "N", "B", "N", "B", "N", "B", "N", "B", "N", "B", "B", "B", "B", "N", "N", "N", "N", "B", "B", "B", "B", "N", "N", "N", "N", "B", "B", "B", "B", "N", "N", "N", "N", "Ag", "Ag", "Sn", "Sn", "Ag", "Ag", "Ag", "Ag", "Ag", "Ag", "Sn", "Sn", "Ag", "Ag", "Ag", "Ag", "Ag", "Ag", "Sn", "Sn", "Ag", "Ag"], "cartesian_positions_angstrom": [[2.1, 3.052, -14.7], [0.467, 6.665, -14.7], [4.637, 2.023, -13.71], [3.04, 5.636, -13.711], [2.121, 0.886, -12.719], [0.444, 4.5, -12.719], [4.703, 7.15, -11.854], [2.972, 3.536, -11.855], [5.098, 6.284, -9.574], [2.568, 2.671, -9.572], [2.549, 6.276, -9.558], [0.008, 2.662, -9.558], [1.279, 5.6, -9.389], [1.278, 1.986, -9.389], [3.818, 5.595, -9.377], [3.849, 1.981, -9.376], [1.282, 0.896, -8.333], [3.833, 0.893, -8.326], [3.833, 4.506, -8.327], [1.274, 4.508, -8.334], [2.555, 7.238, -8.349], [0.001, 3.625, -8.351], [5.111, 0.018, -8.345], [2.555, 3.631, -8.342], [2.553, 2.716, -7.021], [5.114, 6.33, -7.024], [-0.0, 2.715, -7.019], [2.557, 6.327, -7.018], [1.276, 1.814, -7.012], [3.832, 1.816, -7.01], [1.28, 5.427, -7.014], [3.835, 5.428, -7.01], [1.279, 0.902, -5.747], [1.276, 4.518, -5.747], [3.831, 0.902, -5.746], [5.11, 3.611, -5.75], [5.11, 0.002, -5.752], [2.555, -0.003, -5.749], [2.555, 3.618, -5.751], [3.835, 4.518, -5.745], [-0.001, 2.711, -4.467], [1.278, 1.809, -4.47], [5.11, 6.328, -4.471], [2.554, 6.324, -4.467], [3.833, 5.423, -4.468], [1.276, 5.422, -4.469], [3.831, 1.808, -4.47], [2.555, 2.715, -4.472], [3.832, 4.517, -3.194], [3.832, 0.903, -3.194], [1.278, 4.517, -3.194], [1.278, 0.903, -3.194], [0.0, 0.0, -3.194], [0.0, 3.613, -3.194], [2.555, 0.0, -3.194], [2.555, 3.613, -3.194], [0.0, 6.323, -1.916], [0.0, 2.71, -1.916], [2.555, 6.323, -1.916], [2.555, 2.71, -1.916], [1.278, 1.807, -1.916], [1.278, 5.42, -1.916], [3.832, 1.807, -1.916], [3.832, 5.42, -1.916], [1.278, 0.903, -0.639], [1.278, 4.517, -0.639], [3.832, 0.903, -0.639], [3.832, 4.517, -0.639], [2.555, 3.613, -0.639], [2.555, 7.227, -0.639], [5.11, 3.613, -0.639], [5.11, 7.227, -0.639], [2.555, 2.71, 0.639], [2.555, 6.323, 0.639], [0.0, 2.71, 0.639], [0.0, 6.323, 0.639], [3.832, 5.42, 0.639], [3.832, 1.807, 0.639], [1.278, 5.42, 0.639], [1.278, 1.807, 0.639], [3.832, 4.517, 1.916], [3.832, 0.903, 1.916], [1.278, 4.517, 1.916], [1.278, 0.903, 1.916], [0.0, 0.0, 1.916], [0.0, 3.613, 1.916], [2.555, 0.0, 1.916], [2.555, 3.613, 1.916], [0.0, 6.323, 3.194], [0.0, 2.71, 3.194], [2.555, 6.323, 3.194], [2.555, 2.71, 3.194], [1.278, 1.807, 3.194], [1.278, 5.42, 3.194], [3.832, 1.807, 3.194], [3.832, 5.42, 3.194], [0.003, 0.002, 4.468], [2.558, 3.615, 4.469], [3.833, 0.902, 4.466], [1.279, 4.516, 4.467], [2.554, -0.001, 4.471], [-0.001, 3.614, 4.47], [3.834, 4.521, 4.472], [1.279, 0.907, 4.471], [1.277, 5.421, 5.745], [5.11, 6.325, 5.747], [3.833, 1.806, 5.745], [2.555, 2.71, 5.748], [3.833, 5.42, 5.753], [2.556, 6.323, 5.752], [1.277, 1.808, 5.752], [5.11, 2.712, 5.752], [5.108, 0.01, 7.01], [2.553, 3.624, 7.011], [2.556, 0.015, 7.012], [0.002, 3.628, 7.012], [3.834, 0.914, 7.016], [1.279, 4.529, 7.015], [3.83, 4.527, 7.031], [1.275, 0.914, 7.029], [1.276, 1.828, 8.353], [3.831, 1.821, 8.349], [3.834, 5.439, 8.356], [1.278, 5.434, 8.349], [5.108, 2.704, 8.33], [5.111, 6.317, 8.331], [2.557, 2.706, 8.334], [2.553, 6.317, 8.33], [0.01, 3.796, 9.372], [5.097, 0.183, 9.373], [2.55, 3.801, 9.38], [2.557, 0.186, 9.376], [3.826, 0.863, 9.555], [1.28, 4.477, 9.557], [1.27, 0.857, 9.587], [3.838, 4.47, 9.59], [0.881, 1.37, 12.046], [4.256, 4.983, 12.048], [1.73, 3.916, 12.933], [3.409, 0.304, 12.929], [0.83, 6.411, 13.883], [4.309, 2.797, 13.884], [1.737, 1.732, 14.92], [3.402, 5.346, 14.92], [4.314, 0.644, 15.868], [0.825, 4.257, 15.869], [1.731, 6.784, 16.909], [3.407, 3.171, 16.91], [0.822, 2.069, 17.876], [4.316, 5.683, 17.876], [3.436, 0.999, 18.898], [1.702, 4.612, 18.897], [4.311, 3.544, 19.921], [0.827, 7.158, 19.921], [1.731, 2.438, 20.882], [3.406, 6.051, 20.882], [0.822, 4.974, 21.915], [4.316, 1.361, 21.915]]}}, {"contact_face": "(010)", "contact_strains_percent": [6.6, 4.0], "area_angstrom2": 55.4, "formula": "Ag34B96N96Sn10", "electron_barrier_eV": 1.92, "hole_barrier_eV": 3.86, "interface_energy_J_per_m2": 3.69, "k_mesh": [6, 4, 1], "largest_force_eV_per_angstrom": 0.275, "relaxation_settled": true, "thickest_mixed_layer_angstrom": 0.0, "contact_atoms": 44, "contact_atoms_over_3.6_angstrom_from_the_semiconductors": 32, "structure_from_the_learned_potential": {"lattice_angstrom": [[5.11, 0.0, 0.0], [0.0, 10.84, 0.0], [1.269, -1.839, 37.693]], "species": ["Ag", "Ag", "Ag", "Ag", "Ag", "Sn", "Sn", "Ag", "Ag", "Ag", "Ag", "Ag", "N", "N", "N", "N", "N", "N", "B", "B", "B", "B", "B", "B", "N", "N", "N", "N", "B", "N", "B", "B", "N", "B", "B", "B", "N", "N", "N", "N", "N", "N", "B", "B", "B", "B", "B", "B", "N", "N", "B", "B", "N", "N", "N", "B", "N", "B", "B", "B", "N", "N", "N", "N", "N", "B", "N", "B", "B", "B", "B", "B", "N", "N", "N", "N", "N", "N", "B", "B", "B", "B", "B", "B", "N", "N", "N", "N", "N", "N", "B", "B", "B", "B", "B", "B", "N", "N", "N", "N", "N", "N", "B", "B", "B", "B", "B", "B", "N", "N", "N", "N", "N", "N", "B", "B", "B", "B", "B", "B", "N", "N", "N", "N", "N", "N", "B", "B", "B", "B", "B", "B", "N", "N", "N", "N", "N", "N", "B", "B", "B", "B", "B", "B", "B", "N", "B", "B", "N", "B", "N", "B", "N", "N", "B", "N", "B", "B", "N", "N", "N", "B", "B", "N", "B", "N", "B", "N", "B", "B", "B", "B", "B", "B", "N", "N", "N", "N", "N", "N", "B", "B", "B", "B", "B", "B", "N", "N", "N", "N", "N", "N", "B", "B", "B", "B", "B", "B", "N", "N", "N", "N", "N", "N", "Ag", "Ag", "Ag", "Ag", "Ag", "Sn", "Sn", "Ag", "Ag", "Ag", "Ag", "Ag", "Sn", "Sn", "Ag", "Ag", "Ag", "Ag", "Ag", "Ag", "Ag", "Ag", "Sn", "Sn", "Ag", "Ag", "Ag", "Ag", "Sn", "Sn", "Ag", "Ag"], "cartesian_positions_angstrom": [[5.09, 2.052, -14.651], [2.546, 9.197, -14.639], [2.542, 3.743, -14.596], [5.096, 7.502, -14.525], [5.109, 4.752, -13.096], [2.551, 0.982, -13.066], [2.554, 6.403, -12.928], [5.108, 10.083, -12.953], [5.11, 2.123, -11.955], [2.552, 9.074, -11.903], [2.555, 3.684, -11.825], [5.109, 7.413, -11.748], [-0.006, 6.259, -9.601], [2.546, 2.627, -9.597], [-0.007, 2.606, -9.602], [2.55, 9.833, -9.571], [-0.003, 9.849, -9.562], [2.548, 6.248, -9.573], [1.277, 5.582, -9.356], [1.265, 9.18, -9.341], [1.27, 1.947, -9.342], [3.836, 9.183, -9.339], [3.82, 5.58, -9.354], [3.824, 1.945, -9.348], [1.269, 4.476, -8.342], [3.83, 4.47, -8.338], [1.274, 0.858, -8.331], [3.827, 0.856, -8.333], [5.108, 10.811, -8.319], [3.834, 8.08, -8.323], [-0.002, 3.599, -8.327], [2.55, 7.208, -8.308], [1.267, 8.08, -8.322], [2.548, -0.018, -8.318], [2.547, 3.603, -8.313], [-0.003, 7.209, -8.295], [-0.006, 2.703, -7.029], [2.554, 2.705, -7.03], [2.552, 9.927, -7.025], [-0.004, 9.927, -7.018], [-0.005, 6.303, -7.022], [2.551, 6.308, -7.016], [1.277, 1.803, -6.99], [3.83, 9.028, -6.983], [3.827, 1.8, -6.988], [1.276, 5.411, -6.983], [1.274, 9.028, -6.984], [3.826, 5.412, -6.985], [1.272, 0.9, -5.748], [1.275, 4.505, -5.744], [-0.004, 0.0, -5.737], [2.554, 0.003, -5.737], [3.831, 0.901, -5.748], [3.83, 8.118, -5.741], [1.274, 8.118, -5.741], [2.555, 3.609, -5.734], [3.834, 4.505, -5.749], [-0.002, 7.218, -5.734], [0.0, 3.608, -5.73], [2.553, 7.22, -5.731], [2.553, 2.704, -4.471], [2.555, 9.933, -4.475], [2.556, 6.318, -4.47], [-0.001, 9.932, -4.476], [-0.001, 6.319, -4.47], [3.832, 9.035, -4.46], [-0.002, 2.704, -4.471], [1.278, 5.421, -4.462], [3.832, 1.808, -4.462], [1.278, 9.036, -4.461], [3.833, 5.418, -4.464], [1.276, 1.808, -4.462], [3.832, 4.517, -3.194], [3.832, 8.13, -3.194], [3.832, 0.903, -3.194], [1.278, 4.517, -3.194], [1.278, 8.13, -3.194], [1.278, 0.903, -3.194], [0.0, 7.227, -3.194], [0.0, 0.0, -3.194], [0.0, 3.613, -3.194], [2.555, 7.227, -3.194], [2.555, 0.0, -3.194], [2.555, 3.613, -3.194], [0.0, 6.323, -1.916], [0.0, 9.936, -1.916], [0.0, 2.71, -1.916], [2.555, 6.323, -1.916], [2.555, 9.936, -1.916], [2.555, 2.71, -1.916], [1.278, 9.033, -1.916], [1.278, 1.807, -1.916], [1.278, 5.42, -1.916], [3.832, 9.033, -1.916], [3.832, 1.807, -1.916], [3.832, 5.42, -1.916], [1.278, 8.13, -0.639], [1.278, 0.903, -0.639], [1.278, 4.517, -0.639], [3.832, 8.13, -0.639], [3.832, 0.903, -0.639], [3.832, 4.517, -0.639], [2.555, 0.0, -0.639], [2.555, 3.613, -0.639], [2.555, 7.227, -0.639], [5.11, 0.0, -0.639], [5.11, 3.613, -0.639], [5.11, 7.227, -0.639], [2.555, 9.936, 0.639], [2.555, 2.71, 0.639], [2.555, 6.323, 0.639], [0.0, 9.936, 0.639], [0.0, 2.71, 0.639], [0.0, 6.323, 0.639], [3.832, 1.807, 0.639], [3.832, 5.42, 0.639], [3.832, 9.033, 0.639], [1.278, 1.807, 0.639], [1.278, 5.42, 0.639], [1.278, 9.033, 0.639], [3.832, 0.903, 1.916], [3.832, 4.517, 1.916], [3.832, 8.13, 1.916], [1.278, 0.903, 1.916], [1.278, 4.517, 1.916], [1.278, 8.13, 1.916], [0.0, 3.613, 1.916], [0.0, 7.227, 1.916], [0.0, 0.0, 1.916], [2.555, 3.613, 1.916], [2.555, 7.227, 1.916], [2.555, 0.0, 1.916], [0.0, 2.71, 3.194], [0.0, 6.323, 3.194], [0.0, 9.936, 3.194], [2.555, 2.71, 3.194], [2.555, 6.323, 3.194], [2.555, 9.936, 3.194], [1.278, 5.42, 3.194], [1.278, 9.033, 3.194], [1.278, 1.807, 3.194], [3.832, 5.42, 3.194], [3.832, 9.033, 3.194], [3.832, 1.807, 3.194], [2.556, 0.004, 4.461], [3.833, 4.511, 4.472], [2.554, 3.615, 4.462], [-0.001, 0.002, 4.46], [1.275, 0.899, 4.473], [0.0, 7.226, 4.462], [1.276, 8.124, 4.47], [0.004, 3.614, 4.464], [1.278, 4.515, 4.474], [3.834, 8.125, 4.472], [2.557, 7.228, 4.466], [3.833, 0.901, 4.47], [3.834, 5.414, 5.739], [1.279, 1.804, 5.738], [2.552, 9.932, 5.746], [-0.004, 9.932, 5.744], [-0.0, 6.317, 5.745], [1.28, 5.419, 5.736], [1.275, 9.029, 5.735], [2.555, 2.706, 5.749], [3.83, 9.03, 5.735], [-0.001, 2.704, 5.753], [3.832, 1.804, 5.733], [2.557, 6.318, 5.751], [0.0, 3.613, 6.99], [-0.007, 7.228, 6.983], [2.558, 3.61, 6.989], [2.552, -0.002, 6.988], [-0.003, -0.002, 6.986], [2.554, 7.228, 6.988], [1.273, 8.12, 7.02], [3.832, 4.503, 7.026], [1.274, 0.898, 7.036], [3.827, 8.126, 7.027], [3.83, 0.899, 7.028], [1.28, 4.503, 7.025], [3.83, 1.802, 8.314], [1.278, 5.414, 8.303], [3.828, 5.408, 8.317], [1.275, 1.806, 8.325], [1.277, 9.01, 8.321], [3.834, 9.02, 8.322], [-0.001, 9.895, 8.33], [-0.002, 2.676, 8.343], [2.551, 6.287, 8.324], [0.0, 6.282, 8.32], [2.556, 9.895, 8.335], [2.551, 2.676, 8.343], [5.112, 0.135, 9.353], [-0.015, 3.788, 9.352], [2.558, 0.14, 9.35], [2.552, 3.786, 9.352], [2.546, 7.377, 9.353], [0.005, 7.377, 9.346], [3.823, 4.448, 9.577], [1.274, 8.052, 9.566], [3.831, 8.039, 9.579], [1.28, 0.806, 9.594], [3.836, 0.823, 9.596], [1.269, 4.458, 9.607], [1.272, 5.596, 11.759], [3.831, 1.866, 11.831], [3.828, 7.254, 11.901], [1.275, 0.297, 11.957], [1.276, 8.262, 12.953], [3.831, 4.581, 12.931], [3.828, 9.998, 13.058], [1.282, 2.927, 13.095], [1.272, 5.674, 14.536], [3.835, 1.918, 14.602], [3.834, 7.371, 14.638], [1.274, 0.228, 14.657], [1.28, 8.318, 15.964], [1.278, 2.924, 16.005], [3.824, 4.698, 15.853], [3.827, 10.117, 15.938], [3.824, 7.261, 17.432], [3.826, 1.863, 17.424], [1.266, 5.565, 17.417], [1.269, 0.132, 17.453], [1.267, 8.153, 18.846], [1.269, 2.758, 18.847], [3.823, 4.564, 18.846], [3.823, 9.97, 18.844], [1.262, 5.561, 20.288], [1.26, 0.128, 20.245], [3.818, 7.253, 20.26], [3.82, 1.855, 20.272], [1.263, 8.308, 21.729], [1.264, 2.912, 21.688], [3.812, 4.687, 21.84], [3.805, 10.106, 21.747]]}, "structure_relaxed_in_r2scan": {"lattice_angstrom": [[5.11, 0.0, 0.0], [0.0, 10.84, 0.0], [1.281, -1.729, 37.929]], "species": ["Ag", "Ag", "Ag", "Ag", "Ag", "Sn", "Sn", "Ag", "Ag", "Ag", "Ag", "Ag", "N", "N", "N", "N", "N", "N", "B", "B", "B", "B", "B", "B", "N", "N", "N", "N", "B", "N", "B", "B", "N", "B", "B", "B", "N", "N", "N", "N", "N", "N", "B", "B", "B", "B", "B", "B", "N", "N", "B", "B", "N", "N", "N", "B", "N", "B", "B", "B", "N", "N", "N", "N", "N", "B", "N", "B", "B", "B", "B", "B", "N", "N", "N", "N", "N", "N", "B", "B", "B", "B", "B", "B", "N", "N", "N", "N", "N", "N", "B", "B", "B", "B", "B", "B", "N", "N", "N", "N", "N", "N", "B", "B", "B", "B", "B", "B", "N", "N", "N", "N", "N", "N", "B", "B", "B", "B", "B", "B", "N", "N", "N", "N", "N", "N", "B", "B", "B", "B", "B", "B", "N", "N", "N", "N", "N", "N", "B", "B", "B", "B", "B", "B", "B", "N", "B", "B", "N", "B", "N", "B", "N", "N", "B", "N", "B", "B", "N", "N", "N", "B", "B", "N", "B", "N", "B", "N", "B", "B", "B", "B", "B", "B", "N", "N", "N", "N", "N", "N", "B", "B", "B", "B", "B", "B", "N", "N", "N", "N", "N", "N", "B", "B", "B", "B", "B", "B", "N", "N", "N", "N", "N", "N", "Ag", "Ag", "Ag", "Ag", "Ag", "Sn", "Sn", "Ag", "Ag", "Ag", "Ag", "Ag", "Sn", "Sn", "Ag", "Ag", "Ag", "Ag", "Ag", "Ag", "Ag", "Ag", "Sn", "Sn", "Ag", "Ag", "Ag", "Ag", "Sn", "Sn", "Ag", "Ag"], "cartesian_positions_angstrom": [[5.086, 1.947, -14.798], [2.541, 9.153, -14.76], [2.531, 3.609, -14.766], [5.096, 7.427, -14.667], [5.11, 4.756, -13.173], [2.554, 1.007, -13.09], [2.554, 6.45, -13.047], [5.108, 10.063, -13.111], [5.114, 2.062, -12.071], [2.555, 9.062, -11.961], [2.559, 3.742, -11.987], [5.11, 7.496, -11.845], [0.002, 6.272, -9.57], [2.557, 2.661, -9.572], [0.003, 2.645, -9.56], [2.55, 9.898, -9.553], [-0.005, 9.914, -9.536], [2.556, 6.266, -9.542], [1.284, 5.6, -9.364], [1.265, 9.218, -9.402], [1.283, 1.975, -9.371], [3.835, 9.218, -9.405], [3.829, 5.6, -9.369], [3.832, 1.978, -9.366], [1.274, 4.5, -8.323], [3.835, 4.504, -8.326], [1.286, 0.899, -8.319], [3.829, 0.897, -8.32], [5.113, 10.854, -8.342], [3.836, 8.125, -8.334], [-0.001, 3.624, -8.338], [2.557, 7.248, -8.35], [1.276, 8.124, -8.331], [2.557, 0.014, -8.348], [2.556, 3.621, -8.342], [0.001, 7.247, -8.346], [0.0, 2.71, -7.014], [2.56, 2.716, -7.016], [2.558, 9.945, -7.022], [-0.0, 9.949, -7.01], [-0.001, 6.332, -7.02], [2.556, 6.332, -7.013], [1.282, 1.813, -7.006], [3.836, 9.047, -7.015], [3.834, 1.808, -7.004], [1.278, 5.437, -7.008], [1.278, 9.05, -7.015], [3.832, 5.435, -7.007], [1.275, 0.904, -5.743], [1.282, 4.523, -5.747], [-0.001, -0.0, -5.744], [2.554, 0.0, -5.748], [3.833, 0.903, -5.739], [3.831, 8.129, -5.749], [1.276, 8.132, -5.748], [2.557, 3.616, -5.747], [3.833, 4.522, -5.746], [-0.001, 7.231, -5.749], [0.003, 3.62, -5.749], [2.553, 7.229, -5.746], [2.552, 2.714, -4.467], [2.554, 9.937, -4.466], [2.554, 6.328, -4.465], [-0.004, 9.938, -4.465], [-0.001, 6.326, -4.469], [3.831, 9.034, -4.471], [-0.003, 2.713, -4.469], [1.278, 5.425, -4.467], [3.829, 1.81, -4.467], [1.275, 9.037, -4.469], [3.83, 5.425, -4.467], [1.275, 1.809, -4.468], [3.832, 4.517, -3.194], [3.832, 8.13, -3.194], [3.832, 0.903, -3.194], [1.278, 4.517, -3.194], [1.278, 8.13, -3.194], [1.278, 0.903, -3.194], [0.0, 7.227, -3.194], [0.0, 0.0, -3.194], [0.0, 3.613, -3.194], [2.555, 7.227, -3.194], [2.555, 0.0, -3.194], [2.555, 3.613, -3.194], [0.0, 6.323, -1.916], [0.0, 9.936, -1.916], [0.0, 2.71, -1.916], [2.555, 6.323, -1.916], [2.555, 9.936, -1.916], [2.555, 2.71, -1.916], [1.278, 9.033, -1.916], [1.278, 1.807, -1.916], [1.278, 5.42, -1.916], [3.832, 9.033, -1.916], [3.832, 1.807, -1.916], [3.832, 5.42, -1.916], [1.278, 8.13, -0.639], [1.278, 0.903, -0.639], [1.278, 4.517, -0.639], [3.832, 8.13, -0.639], [3.832, 0.903, -0.639], [3.832, 4.517, -0.639], [2.555, 0.0, -0.639], [2.555, 3.613, -0.639], [2.555, 7.227, -0.639], [5.11, 0.0, -0.639], [5.11, 3.613, -0.639], [5.11, 7.227, -0.639], [2.555, 9.936, 0.639], [2.555, 2.71, 0.639], [2.555, 6.323, 0.639], [0.0, 9.936, 0.639], [0.0, 2.71, 0.639], [0.0, 6.323, 0.639], [3.832, 1.807, 0.639], [3.832, 5.42, 0.639], [3.832, 9.033, 0.639], [1.278, 1.807, 0.639], [1.278, 5.42, 0.639], [1.278, 9.033, 0.639], [3.832, 0.903, 1.916], [3.832, 4.517, 1.916], [3.832, 8.13, 1.916], [1.278, 0.903, 1.916], [1.278, 4.517, 1.916], [1.278, 8.13, 1.916], [0.0, 3.613, 1.916], [0.0, 7.227, 1.916], [0.0, 0.0, 1.916], [2.555, 3.613, 1.916], [2.555, 7.227, 1.916], [2.555, 0.0, 1.916], [0.0, 2.71, 3.194], [0.0, 6.323, 3.194], [0.0, 9.936, 3.194], [2.555, 2.71, 3.194], [2.555, 6.323, 3.194], [2.555, 9.936, 3.194], [1.278, 5.42, 3.194], [1.278, 9.033, 3.194], [1.278, 1.807, 3.194], [3.832, 5.42, 3.194], [3.832, 9.033, 3.194], [3.832, 1.807, 3.194], [2.552, 0.002, 4.468], [3.827, 4.522, 4.468], [2.549, 3.619, 4.468], [-0.004, 0.002, 4.469], [1.274, 0.906, 4.468], [0.002, 7.227, 4.472], [1.276, 8.135, 4.468], [-0.005, 3.62, 4.466], [1.273, 4.521, 4.466], [3.833, 8.132, 4.471], [2.552, 7.229, 4.471], [3.829, 0.906, 4.465], [3.832, 5.424, 5.749], [1.279, 1.812, 5.748], [2.551, 9.944, 5.747], [-0.006, 9.941, 5.746], [-0.0, 6.323, 5.75], [1.278, 5.425, 5.746], [1.274, 9.038, 5.746], [2.557, 2.718, 5.75], [3.826, 9.035, 5.754], [0.0, 2.717, 5.747], [3.833, 1.811, 5.743], [2.556, 6.325, 5.749], [-0.001, 3.632, 7.008], [0.002, 7.244, 7.013], [2.556, 3.63, 7.012], [2.558, 0.012, 7.01], [-0.003, 0.012, 7.009], [2.552, 7.242, 7.017], [1.278, 8.145, 7.011], [3.832, 4.527, 7.015], [1.278, 0.912, 7.02], [3.831, 8.139, 7.026], [3.832, 0.917, 7.014], [1.278, 4.524, 7.016], [3.834, 1.816, 8.337], [1.274, 5.439, 8.342], [3.83, 5.442, 8.353], [1.279, 1.819, 8.346], [1.279, 9.054, 8.34], [3.831, 9.05, 8.35], [-0.007, 9.936, 8.32], [0.003, 2.695, 8.324], [2.548, 6.316, 8.332], [0.001, 6.318, 8.327], [2.562, 9.939, 8.321], [2.555, 2.696, 8.329], [5.108, 0.172, 9.369], [-0.011, 3.791, 9.365], [2.555, 0.175, 9.37], [2.56, 3.796, 9.366], [2.543, 7.408, 9.409], [0.009, 7.408, 9.407], [3.831, 4.458, 9.544], [1.275, 8.114, 9.53], [3.832, 8.087, 9.548], [1.276, 0.839, 9.565], [3.833, 0.856, 9.566], [1.273, 4.459, 9.564], [1.274, 5.671, 11.788], [3.829, 1.912, 11.917], [3.824, 7.214, 11.911], [1.273, 0.2, 12.014], [1.271, 8.225, 13.057], [3.829, 4.609, 13.005], [3.828, 10.017, 13.047], [1.275, 2.921, 13.11], [1.272, 5.63, 14.602], [3.829, 1.811, 14.69], [3.828, 7.366, 14.701], [1.273, 0.175, 14.739], [1.272, 8.214, 16.074], [1.272, 2.795, 16.087], [3.826, 4.652, 15.9], [3.827, 10.065, 15.967], [3.825, 7.264, 17.503], [3.826, 1.846, 17.497], [1.269, 5.486, 17.471], [1.271, 0.053, 17.528], [1.269, 8.078, 18.923], [1.27, 2.706, 18.921], [3.824, 4.617, 18.94], [3.825, 10.009, 18.937], [1.269, 5.508, 20.384], [1.268, 0.081, 20.334], [3.824, 7.282, 20.364], [3.823, 1.861, 20.352], [1.268, 8.251, 21.775], [1.264, 2.829, 21.76], [3.822, 4.698, 21.979], [3.816, 10.111, 21.912]]}}], "run_times": ["structure search with the learned potential PET-MAD, 2 runs (158 to 236 atoms): 580 to 864 s each on 16 vCPUs (Intel Xeon).", "r²SCAN relaxation in our DFT code, 2 runs (158 to 236 atoms): 227 to 608 s each on 16 vCPUs (AMD EPYC).", "r²SCAN single point in our DFT code (158 atoms): 410 s on 16 vCPUs (AMD EPYC).", "r²SCAN single point in our DFT code (236 atoms): 762 s on 16 vCPUs (Intel Xeon)."]}